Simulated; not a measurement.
{"formula": "CuRhSnS4", "space_group": "Imma", "property": "surface energy and band edges", "of": {"face": "(0 1 1)", "termination": "half a plane of Sn, with Cu at 0.70 Å beneath it as cut"}, "method": {"name": "r²SCAN on a slab, with HSE06 for the band edges that are marked so", "program": "dft", "known_error": "In our tests on ten faces, ionisation energies were on average 0.4 eV off in HSE06 and 0.8 in r²SCAN, and up to 1.1 and 1.7 too low (MgO), and seven faces' affinities 0.3 and 0.4 eV off on average, and up to 0.9 and 1.2; the surface energy is untested."}, "notes": ["The band edges given are the crystal's own.", "The surface stress is rough: in our test on one face of a metal, it went from 0.8 to 1.9 N/m with the mesh and the thickness.", "The cut leaves half of one plane on each side, and a face that ends in a whole plane can have very different values.", "The cut breaks 6.7 Sn–S (2.53 to 2.55 Å) and 4.5 Cu–S (2.33 Å) bonds per nm², for the two new faces together.", "The slab is bare and stoichiometric. A learned potential (PET-OMat) chose its cut and starting positions, from which r²SCAN relaxed it, with its middle held. A reconstruction may have been missed.", "The values leave out spin–orbit coupling.", "The remaining notes are on the crystal's structure and ground state.", "r²SCAN puts Cu's and Ag's filled d levels too high, so such a compound's gap is typically 0.6 to 1.1 eV too narrow, and can close."], "caution": "Some of these results are doubtful; see the notes after them.", "values": {"surface_energy_J_per_m2": 0.57, "ionisation_energy_eV": 5.19, "electron_affinity_eV": 4.34, "ionisation_energy_hse06_eV": 5.63, "electron_affinity_hse06_eV": 4.07, "work_function_eV": 5.21, "gap_at_face_eV": 0.0, "tensile_surface_stress_averaged_over_directions_N_per_m": 0.2, "outer_atoms_move_out_from_slab_middle_A": {"Sn": 0.18}}, "structure": {"cell": {"a": 7.175, "b": 7.209, "c": 10.108}, "sites": [["Cu", "4e", 0, 0.25, 0.6304], ["Rh", "4c", 0.25, 0.25, 0.25], ["Sn", "4a", 0, 0, 0], ["S", "8h", 0, 0.0265, 0.2498], ["S", "8i", 0.2487, 0.25, 0.4864]], "relaxed_in": "r²SCAN", "starting_structure": "a calculated one from the Alexandria database", "slab": {"atoms": 84, "thickness_A": 17.6, "surface_cell": {"a": 7.17, "b": 12.43, "gamma": 90.1}}}, "ground_state": {"method": "r²SCAN", "program": "dft", "energy_above_hull_meV_per_atom": 0, "magnetic_order": "none"}, "notes_on_the_results": {"notes": ["The face has states of its own at the Fermi level. Moments or a larger reconstruction could open a gap and lower the energy.", "The band edges in HSE06 rest on its gap for the crystal, of 1.56 eV. In our tests on eight semiconductors of Ru or Ir, HSE06's gaps were 0.3 eV wider than measured on average, and r²SCAN's were the nearer in six.", "HSE06 was run on a mesh that is coarse for a slab with no gap, so its band edges are less sure.", "Another cut of this face gives 0.57 J/m², as the mean of its two sides."]}, "run_times": {"this_property": ["The learned potential PET-OMat, first guess at the structure, which DFT may not use (14 atoms): 14 s on 4 vCPUs (AMD EPYC).", "The learned potential PET-OMat, screening and relaxations of candidate slabs, 3 runs (at most 128 atoms): from 86 s (1 face) to 7.5 min (12 faces) on 16 vCPUs, summing to 10 min.", "r²SCAN single point, 24 runs: from 13 s (28 atoms, 56 k-points) to 3.5 min (112 atoms, 32 k-points, cell with vacuum) on 16 vCPUs, summing to 29 min.", "r²SCAN single point, 5 runs: from 15 s (14 atoms, 96 k-points) to 47 s (42 atoms, 9 k-points, cell with vacuum) on 4 vCPUs (AMD EPYC), summing to 2.5 min.", "r²SCAN relaxation in a fixed cell, 10 runs (cell with vacuum): from 24 s (28 atoms, 16 k-points, 6 steps) to 3.1 min (112 atoms, 8 k-points, 7 steps) on 16 vCPUs (AMD EPYC), summing to 13 min.", "HSE06 single point with band energies (14 atoms, 4×4×4 k-mesh, bands at 5 k-points): 49 s on 16 vCPUs (AMD EPYC).", "r²SCAN single point with band energies (14 atoms, 4×4×4 k-mesh, bands at 1 k-point): 10 s on 4 vCPUs (AMD EPYC).", "r²SCAN single point with band energies, 2 runs (cell with vacuum): 64 s (56 atoms, 16 k-points, bands at 16 k-points) and 4.3 min (112 atoms, 8 k-points, bands at 17 k-points) on 16 vCPUs (AMD EPYC).", "HSE06 single point, 4 runs (cell with vacuum): from 77 s (28 atoms, 9 k-points) to 12 min (84 atoms, 6 k-points) on 16 vCPUs, summing to 20 min.", "Together these used 21 vCPU-hours.", "These runs were for 6 cuts of its faces together."]}}